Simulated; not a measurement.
{"formula": "C24H12Br2F8N6O2", "space_group": "P-1", "property": "effective masses", "method": {"name": "r²SCAN+rVV10 without spin–orbit coupling or phonons, as the bare bands' conductivity masses, averaged over each edge's carriers at 300 K", "program": "The DFT code and BoltzTraP2 26.3.1"}, "notes": ["A carrier's mass is the harmonic mean over directions.", "The distance to the next band is the least at one k-point, among the states within 0.1 eV of the edge.", "A density-of-states mass gives the effective density of states at 300 K, and can lie under the conductivity mass where a band isn't parabolic.", "Values are capped at 50 mₑ. A heavier mass is only rough, and the interpolation's noise can make it far too light.", "Coordinates of k are in the reciprocal axes of the conventional cell.", "The remaining notes are on the crystal's structure and ground state.", "In a crystal of molecules, the gap in r²SCAN+rVV10 was typically 35 to 45% narrower than by G₀W₀ in our tests."], "values": {"electron_mass_mₑ": 34, "electron_masses_by_direction_mₑ": {"at 18° from the normal to the ab plane": 15, "at 12° from b": "over 50", "at 8° from the normal to the bc plane": "over 50"}, "electron_density_of_states_mass_mₑ": 14, "effective_density_of_conduction_states_at_300_K_per_cm3": 1.3e+21, "conduction_bottom_at": "zone-boundary point k = (0.5, −0.5, 0)", "distance_to_the_next_conduction_band_eV": 1.05, "hole_mass_mₑ": 13, "hole_masses_by_direction_mₑ": {"along [011]": 5.2, "at 8° from [110]": 33, "at 11° from [1−11]": "over 50"}, "hole_density_of_states_mass_mₑ": 12, "effective_density_of_valence_states_at_300_K_per_cm3": 1.1e+21, "valence_top_at": "near k = (0.36, 0.32, 0.11)", "distance_to_the_next_valence_band_eV": 0.0}, "structure": {"cell": {"a": 8.203, "b": 8.2, "c": 9.772, "alpha": 104.92, "beta": 102.56, "gamma": 101.01}, "sites": [["C", "2i", 0.0118, 0.2703, 0.2056], ["C", "2i", 0.0718, 0.4018, 0.3398], ["C", "2i", 0.0907, 0.1325, 0.1852], ["C", "2i", 0.1876, 0.1781, 0.7614], ["C", "2i", 0.197, 0.3116, 0.8852], ["C", "2i", 0.2091, 0.3936, 0.4479], ["C", "2i", 0.2237, 0.1319, 0.3013], ["C", "2i", 0.3127, 0.0854, 0.7633], ["C", "2i", 0.3302, 0.3622, 0.0165], ["C", "2i", 0.3324, 0.5068, 0.1393], ["C", "2i", 0.4475, 0.135, 0.8917], ["C", "2i", 0.456, 0.2687, 0.0149], ["H", "2i", 0.0159, 0.512, 0.3608], ["H", "2i", 0.094, 0.7287, 0.8823], ["H", "2i", 0.231, 0.5746, 0.1242], ["H", "2i", 0.2633, 0.496, 0.5535], ["H", "2i", 0.284, 0.0243, 0.2889], ["H", "2i", 0.4605, 0.2766, 0.5526], ["O", "2i", 0.4317, 0.6964, 0.3621], ["N", "2i", 0.0471, 0.9898, 0.0556], ["N", "2i", 0.2834, 0.2611, 0.4288], ["N", "2i", 0.4515, 0.5558, 0.2622], ["Br", "2i", 0.3065, 0.9067, 0.5976], ["F", "2i", 0.0561, 0.1397, 0.6412], ["F", "2i", 0.0716, 0.3954, 0.8771], ["F", "2i", 0.4071, 0.6917, 0.8684], ["F", "2i", 0.4238, 0.943, 0.102]], "relaxed_in": "r²SCAN+rVV10", "starting_structure": "a measured one from the Crystallography Open Database"}, "ground_state": {"method": "r²SCAN+rVV10", "program": "dft", "energy_above_hull_meV_per_atom": 413, "magnetic_order": "none"}, "notes_on_the_results": {"notes": ["The conduction band comes within 0.02 eV of its bottom at a point near k = (0.36, 0.32, 0.11) too.", "Electrons, whose edge lies at the zone-boundary point k = (0.5, −0.5, 0): 14.7 mₑ at 18° from the normal to the ab plane, 74 at 12° from b and 180 at 8° from the normal to the bc plane, with a harmonic mean of 34.3. Their band comes within 0.02 eV of that edge at a point near k = (0.36, 0.32, 0.11), where the gap counts as direct. Their density-of-states mass, with all bands and valleys, is 13.9 mₑ. At the edge's own wavevector, the next band lies 1.10 eV higher. Among the states within 0.1 eV of the edge, that vertical distance falls to about 1.05 eV.", "Holes, whose edge lies at a point near k = (0.36, 0.32, 0.11): 5.22 mₑ along [011], 32.6 at 8° from [110] and 200 at 11° from [1−11], with a harmonic mean of 13.2. Their density-of-states mass, with all bands and valleys, is 12.4 mₑ. At the edge's own wavevector, the next band lies 0.11 eV lower. Among the states within 0.1 eV of the edge, that vertical distance falls to zero."], "on_the_method": {"known_error": "We have no test on crystals of molecules or on bands as narrow as its electrons' and holes', whose masses depend strongly on the functional, and whose real carriers often hop as small polarons."}}, "run_times": {"this_property": ["r²SCAN+rVV10 single point with band energies, 6 runs (54 atoms, 18 k-points): from 8 s (bands at 7 k-points) to 73 s (bands at 320 k-points) on 16 vCPUs, summing to 3.2 min.", "BoltzTraP2, band interpolation and Boltzmann transport (54 atoms, 5 bands, 300 irreducible k-points): 2 s on 4 vCPUs (AMD EPYC).", "Together these used 51 vCPU-minutes."]}}